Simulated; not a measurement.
{"formula": "Ba3Fe2O6", "space_group": "I4/mmm", "property": "band gap", "method": {"name": "HSE06, without phonons or spin–orbit coupling", "program": "dft", "known_error": "In our tests on 44 magnetic insulators of 3d metals, HSE06 missed the measured gap, mostly an edge of absorption, by 0.7 eV on average, and was usually too wide."}, "notes": ["Whether the gap is direct is judged in the zone of the magnetic cell, which is twice as large as the crystal's primitive cell and folds its bands.", "Excitations within a partly filled d shell can absorb light far below this gap.", "The remaining notes are on the crystal's structure and ground state.", "r²SCAN+U can choose the wrong magnetic order, or give one to a crystal that really has none."], "structure": {"cell": {"a": 4.003, "c": 21.476}, "sites": [["Ba", "2a", 0, 0, 0], ["Ba", "4e", 0, 0, 0.1809], ["Fe", "4e", 0, 0, 0.3963], ["O", "4e", 0, 0, 0.3083], ["O", "8g", 0, 0.5, 0.0872]], "relaxed_in": "r²SCAN+U (U = 2.5 eV on Fe)", "starting_structure": "a calculated one, made by putting other elements into a structure from the Materials Project or the Crystallography Open Database and relaxing it with the learned potential PET-OMat"}, "values": {"band_gap_eV": 3.01, "gap_type": "indirect", "least_direct_gap_eV": 3.17, "sizes_of_the_largest_moments_within_atomic_spheres_μB": {"Fe": 3.78, "O": 0.21}}, "ground_state": {"method": "r²SCAN+U", "program": "dft", "energy_above_hull_meV_per_atom": 0, "band_gap_eV": 2.09, "magnetic_order": "antiferromagnetic"}, "run_times": {"this_property": ["HSE06 single point with band energies (22 atoms, 20 k-points, bands at 4 k-points, spin-polarised): 31 s on 16 vCPUs (AMD EPYC)."]}}